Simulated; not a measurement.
{"formula": "SrSiS3", "space_group": "P2_1/c", "property": "orbital make-up of the electronic states", "method": {"name": "r²SCAN+rVV10, with Löwdin's projections of the states", "program": "our DFT code", "known_error": "In our tests on 61 crystals, our DFT code and VASP agreed within 0.05 eV on a centre and 1 point on a share nine times in ten, but another choice of orbitals often changes a share by 10 to 60% of itself, and typically moves a centre by 0.1 eV, or by 0.3 for an early metal's d and 0.7 for a metal's p."}, "notes": ["Our DFT code projects the states on free atoms' orbitals, made orthogonal by Löwdin's method, and our own script averages over energy, so counts and shares are approximate.", "A shell's centre is the mean energy of the middle 80% of its filled states, over all its element's atoms, and its marks are the means around their 10% and 90% points. Its count includes its share of the bonds, so a formally empty shell has one too.", "Energies are from the valence-band top, and states are counted down to −17 eV. A shell may have gaps between its marks, so its centre is a mean and needn't be a level. Weight in a distant band can pull a mark far out, and the centre too.", "The shares of the highest filled and the lowest empty state are means over any states that are degenerate with them. Those within 0.3 eV can differ, since a flatter band nearby can outweigh that state.", "The empty d shell of Sr is projected on for the shares, and not for the counts.", "The d shell of Sr is wide enough to take in part of the neighbours' states, so its weight in the filled states can be too high.", "The remaining notes are on the crystal's structure and ground state.", "The gap in r²SCAN+rVV10 is typically 20 to 30% too narrow, by our tests."], "caution": "Some of these results are doubtful; see the notes after them.", "values": {"filled_shells": {"Si 3p": {"electrons_per_atom": 2.2, "centre_eV": null, "lower_mark_eV": null, "upper_mark_eV": -2.5}, "S 3p": {"electrons_per_atom": 4.9, "centre_eV": -1.9, "lower_mark_eV": -5.0, "upper_mark_eV": -0.4}}, "shares_within_0.3_eV_of_the_valence_band_top_percent": {"S 3p": 92, "Sr 4d": 4, "Si 3p": 1, "the rest": 2}, "shares_within_0.3_eV_of_the_conduction_band_bottom_percent": {"Sr 4d": 24, "S 3p": 22, "Si 3p": 12, "the rest": 42}, "shares_of_the_highest_filled_state_percent": {"S 3p": 94, "Sr 4d": 3, "Si 3p": 1, "the rest": 3}, "shares_of_the_lowest_empty_state_percent": {"S 3p": 23, "Sr 4d": 22, "Si 3p": 10, "the rest": 45}}, "structure": {"cell": {"a": 5.857, "b": 8.29, "c": 11.745, "beta": 109.4}, "sites": [["Sr", "4e", 0.1456, 0.1698, 0.1891], ["Si", "4e", 0.1143, 0.6077, 0.0975], ["S", "4e", 0.0409, 0.1667, 0.9109], ["S", "4e", 0.1954, 0.5614, 0.9341], ["S", "4e", 0.3634, 0.5331, 0.2582]], "relaxed_in": "r²SCAN+rVV10", "starting_structure": "a calculated one from the Alexandria database"}, "ground_state": {"method": "r²SCAN+rVV10", "program": "our DFT code", "energy_above_hull_meV_per_atom": 91, "magnetic_order": "none"}, "notes_on_the_results": {"notes": ["Part of Si 3p lies far down, among the s bands, which pull its lower mark down to −12.7 eV, and can pull its centre too, which comes out at −6.61 eV, so neither is given as a value.", "The rest of the states lies in shells that aren't named, such as most elements' outer s, or in no orbital, as between the atoms. At the conduction-band bottom it is so large that the named shells are a poor description. Most metals' empty p shells aren't projected on, so their neighbours' counts and shares take in part of that weight.", "The remaining notes are on the crystal's structure and ground state.", "Started from a learned potential's guess instead, DFT relaxes the crystal into another form, with space group P2_1/c and 25.17 Å³ per atom, which is 10 meV per atom lower, and which the energy above the hull doesn't count."]}, "run_times": {"this_property": ["Our DFT code, r²SCAN+rVV10 single point with density of states, 2 runs (20 atoms, 45 k-points, 350-point k-mesh for the density of states): 61 to 74 s each on 16 vCPUs (Intel Xeon).", "Of these, the runs added for the analysis of the shells (methods run: r²SCAN+rVV10) used 20 vCPU-minutes.", "Of these, the runs added for the analysis of the band edges (methods run: r²SCAN+rVV10) used 16 vCPU-minutes.", "A calculation may also rest on runs that weren't added for it."]}}